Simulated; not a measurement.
{"series": "Single impacts of Ar at 50 eV on amorphous SiO₂, along the normal, aimed at a point 0.1 Å from the middle of the widest gap between the top atoms", "what_changes": "the surface's ending or coverage, and with it the atoms at the aim", "about": "These values are gathered from the members' own records, and the series may have further members that aren't given here. A pair of members is compared in the methods that have both. The methods disagree on it if two put it in opposite orders, each by more than any stated margin, and it's otherwise too close to tell if one is within that margin. Signs are counted likewise. A percentage is null where the mean size is within the margin. Agreement between methods doesn't show that they're right.", "quantities": [{"quantity": "the share of its energy that the projectile takes away, in %", "methods_and_checks": ["Each value is from one trajectory of a neutral atom into a slab at rest, by Born–Oppenheimer dynamics in VASP in the functional that is named. It hasn't been checked against measurements. The periodic cells are small, which can change what leaves and the damage. Such cells were tested against much larger ones with Ar, on a learned potential. Where either cell lost an atom off its top, both lost as many in about 70%. The counts of broken bonds differed by 28% of their mean. Bonds are judged by distance."], "members": [{"member": "a rearranged form of amorphous SiO₂ with F", "note": "In r²SCAN: The Ar is still trapped at the end, and once relaxed lies 5.8 Å beneath the host's top, 2.42 Å from the nearest O. Nothing leaves within 553 fs. Once relaxed, the slab's remaining atoms are within 0.9 Å of their places, and no bond between them is broken or new. Its own record lists a doubt.", "r²SCAN": 0.0}, {"member": "amorphous SiO₂ with 1.4 free OH per nm²", "note": "In r²SCAN: The Ar goes right through the slab, and keeps 1.06 eV (2.1% of its energy). Knocked out through the back: O. The impact reaches the slab's back, so the slab wasn't relaxed. Its own record lists a doubt."}, {"member": "amorphous SiO₂ with 4.1 Si–CH₃ per nm²", "note": "In r²SCAN: The Ar is reflected, and keeps 1.37 eV (2.7% of its energy). Knocked out through the back: O. The impact reaches the slab's back, so the slab wasn't relaxed. Its own record lists a doubt.", "r²SCAN": 2.7}]}, {"quantity": "the projectile's greatest depth beneath the top layer of Si atoms, in Å", "methods_and_checks": ["Each value is from one trajectory of a neutral atom into a slab at rest, by Born–Oppenheimer dynamics in VASP in the functional that is named. It hasn't been checked against measurements. That layer's height is the one above which the slab at rest has about one such atom per 30 Å²."], "members": [{"member": "a rearranged form of amorphous SiO₂ with F", "note": "Its highest Si, which is bonded to 3 O and 1 F, lies 1.1 Å above that layer, and its highest atom of any kind 2.3 Å. Its own record lists a doubt.", "r²SCAN": 5.18}, {"member": "amorphous SiO₂ with 1.4 free OH per nm²", "note": "It goes right through the slab. Its highest Si, which is bonded to 4 O, lies 0.7 Å above that layer, and its highest atom of any kind 1.8 Å. Its own record lists a doubt."}, {"member": "amorphous SiO₂ with 4.1 Si–CH₃ per nm²", "note": "Its highest Si, which is bonded to 1 C and 3 O, lies 0.6 Å above that layer, and its highest atom of any kind 2.8 Å. Its own record lists a doubt.", "r²SCAN": 3.16}]}, {"quantity": "the greatest kinetic energy of any of the slab's atoms, in eV", "methods_and_checks": ["Each value is from one trajectory of a neutral atom into a slab at rest, by Born–Oppenheimer dynamics in VASP in the functional that is named. It hasn't been checked against measurements."], "members": [{"member": "a rearranged form of amorphous SiO₂ with F", "note": "Its own record lists a doubt.", "r²SCAN": 10.28}, {"member": "amorphous SiO₂ with 1.4 free OH per nm²", "note": "Its own record lists a doubt.", "r²SCAN": 16.12}, {"member": "amorphous SiO₂ with 4.1 Si–CH₃ per nm²", "note": "Its own record lists a doubt.", "r²SCAN": 17.43}]}, {"quantity": "the potential energy at the step with the greatest force on the projectile, in eV", "methods_and_checks": ["Single points in VASP on structures from one r²SCAN trajectory for each member, counted from the slab at rest and the projectile far away. All the methods share those structures, and what an impact leaves is partly chance, so their agreement doesn't make a jump between members a trend. No such energy has been checked against a measurement."], "members": [{"member": "a rearranged form of amorphous SiO₂ with F", "note": "Its own record lists a doubt.", "r²SCAN": 20.74, "r²SCAN+rVV10": 20.49, "PBEsol": 19.52, "RPBE": 21.0}, {"member": "amorphous SiO₂ with 1.4 free OH per nm²", "note": "Its own record lists a doubt.", "r²SCAN": 14.03, "r²SCAN+rVV10": 13.84, "PBEsol": 13.22, "RPBE": 14.52}, {"member": "amorphous SiO₂ with 4.1 Si–CH₃ per nm²", "note": "Its own record lists a doubt.", "r²SCAN": 20.92, "r²SCAN+rVV10": 20.73, "PBEsol": 20.07, "RPBE": 21.75}], "agreement": {"margin": 0.2, "all methods": {"on_each_member's_sign": {"agree": 3, "disagree": 0}, "on_each_pair's_order": {"agree": 2, "disagree": 0, "too_close_to_tell": 1}}, "r²SCAN+rVV10 against r²SCAN": {"on_each_member's_sign": {"agree": 3, "disagree": 0}, "on_each_pair's_order": {"agree": 2, "disagree": 0, "too_close_to_tell": 1}, "mean_difference": -0.21, "mean_absolute_difference_as_percent_of_the_mean_size": 1.1, "mean_absolute_difference_in_changes_between_members_as_percent_of_their_mean_size": 0.9}, "PBEsol against r²SCAN": {"on_each_member's_sign": {"agree": 3, "disagree": 0}, "on_each_pair's_order": {"agree": 2, "disagree": 0, "too_close_to_tell": 1}, "mean_difference": -0.96, "mean_absolute_difference_as_percent_of_the_mean_size": 5.2, "mean_absolute_difference_in_changes_between_members_as_percent_of_their_mean_size": 6.0}, "RPBE against r²SCAN": {"on_each_member's_sign": {"agree": 3, "disagree": 0}, "on_each_pair's_order": {"agree": 2, "disagree": 0, "too_close_to_tell": 1}, "mean_difference": 0.527, "mean_absolute_difference_as_percent_of_the_mean_size": 2.8, "mean_absolute_difference_in_changes_between_members_as_percent_of_their_mean_size": 8.3}}}]}